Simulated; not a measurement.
{"formula": "Li4CoPoO6", "space_group": "C2", "property": "magnetic ordering temperature, exchange couplings and magnons", "method": {"name": "r²SCAN+U (U = 2.3 eV on Co) fit to collinear orders' energies, with a classical Monte Carlo", "program": "The DFT code and UppASD 6.0.2", "known_error": "On oxides and fluorides with a U it was mostly too low, and came within a quarter of the measured ordering temperature for 7 of 9 in our first test but only 1 of 11 in a second, where it gave 0.1 to 2 times the measured one, and it was far too high for a ferromagnetic iodide."}, "notes": ["The couplings are from the energies of collinear orders, with the relaxed crystal held. 10 runs were made, in cells of up to 24 atoms. The k-meshes have 45 to 48 points.", "They are fitted to E = −Σ J e·e over pairs of unit vectors, so a positive J favours parallel spins. There are 5 couplings, out to 6.7 Å, which take in those of longer bonds. They have as many terms as there are energies, so nothing tests the fit.", "The magnons are from linear spin-wave theory without anisotropy.", "The Curie–Weiss temperature is much rougher than an ordering temperature, and can have the wrong sign where couplings compete.", "A coupling's neighbours are the number of such pairs that an atom of its first site has, on average.", "With the same couplings, quantum spins S would have mean-field and Curie–Weiss temperatures (S + 1)/S times as large as these classical ones.", "With a U the couplings and magnons may still be too strong. Classical spins order too low, which can hide that in the temperature.", "The values leave out spin–orbit coupling.", "The remaining notes are on the crystal's structure and ground state.", "Nearly all the compounds of Po from which the hull is built are copies of like elements' compounds, so a missing competing phase is likelier than usual.", "In our tests on oxides, the gap in r²SCAN with a U missed measured ones by 0.5 eV on average, and was about as often too wide as too narrow.", "r²SCAN+U can choose the wrong magnetic order, or give one to a crystal that really has none."], "structure": {"cell": {"a": 5.264, "b": 9.125, "c": 5.201, "beta": 109.86}, "sites": [["Li", "2a", 0, 0, 0], ["Li", "2a", 0, 0.3277, 0], ["Li", "2a", 0, 0.6483, 0], ["Li", "2b", 0, 0.4902, 0.5], ["Co", "2b", 0, 0.1577, 0.5], ["Po", "2b", 0, 0.8249, 0.5], ["O", "4c", 0.2313, 0.9868, 0.7425], ["O", "4c", 0.2448, 0.6662, 0.7391], ["O", "4c", 0.2419, 0.8211, 0.2662]], "relaxed_in": "r²SCAN+U (U = 2.3 eV on Co)", "starting_structure": "a guess, made by putting other elements into another crystal's structure, with its cell estimated from like compounds, by learned potentials and a fit to DFT's volumes"}, "values": {"neel_temperature_K": 4.0, "mean_field_temperature_K": 5.4, "curie_weiss_temperature_K": -3.6, "model_keeps_the_order": true, "magnon_bandwidth_meV": 1.1, "fastest_magnon_speed_km_per_s": 0.5, "slowest_magnon_speed_km_per_s": 0.23, "mean_spins_with_what_they_induce_μB": {"Co": 3.0}, "chief_couplings": [{"pair": "Co–Co", "distance_Å": 5.2, "neighbours": 2, "spins": "opposed", "J_meV": 0.01}, {"pair": "Co–Co", "distance_Å": 5.27, "neighbours": 4, "spins": "opposed", "J_meV": -0.24}, {"pair": "Co–Co", "distance_Å": 5.27, "neighbours": 2, "spins": "parallel", "J_meV": 0.08}, {"pair": "Co–Co", "distance_Å": 6.01, "neighbours": 2, "spins": "opposed", "J_meV": -0.11}, {"pair": "Co–Co", "distance_Å": 6.74, "neighbours": 4, "spins": "parallel", "J_meV": 0.02}]}, "ground_state": {"method": "r²SCAN+U", "program": "dft", "energy_above_hull_meV_per_atom": 41, "magnetic_order": "antiferromagnetic"}, "notes_on_the_results": {"notes": ["All of one atom's couplings add up to: Co +1.40 meV. In such a sum each counts as positive where it favours this order. In the model, parallel spins lie 1.2 meV per spin above this order, with the structure held.", "In the model this order is stable against every small turn, so no spiral, canting or other order lies lower."]}, "run_times": {"this_property": ["r²SCAN+U single point, 8 runs (24 atoms, 48 k-points, spin-polarised): 17 to 55 s each on 16 vCPUs, summing to 3.9 min.", "r²SCAN+U single point, 2 runs (24 atoms, 45 k-points, spin-polarised): 2.7 to 2.9 min each on 4 vCPUs (Intel Xeon).", "UppASD, classical Heisenberg Monte Carlo temperature scan with the model's ground state and spin waves (2 spins and 14 couplings per cell, supercells of some thousands of spins): 20 s on 16 vCPUs (Intel Xeon).", "Together these used 90 vCPU-minutes."]}}